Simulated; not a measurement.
{"property": "binding of a point defect to a dislocation", "host": "AlSb", "host_structure": "zinc-blende", "dislocation": "90° Shockley partial", "burgers_vector": "1/6⟨112⟩, 2.52 Å long", "line": "⟨110⟩", "glide_plane": "{111}", "core": "Al core", "form": "glide set, with the double-period reconstruction", "defect": "Mg in place of Al", "series": ["Substitutes for Al, and its vacancy, at the 90° Shockley partial (Al core; double period) in AlSb, by defect", "Mg in place of Al at the dislocations of AlSb, by dislocation"], "definition": "The defect's energy in the perfect crystal less that at its best place found at the core, each over the same cell without it, so that a positive value means attraction. The defect is defined by the atoms added and removed, and may take any shape. The main value has the Fermi level at the middle of each method's own gap, and on each side the charge that HSE06 makes stable there, among those found. The cores' own bands keep their filling.", "cell": "A periodic cell of 576 atoms, 17.5 Å long along the line, has two straight dislocations of opposite sign, joined by a ribbon of intrinsic stacking fault. Each lies 21 Å from the nearest other, and the cell was strained to cancel its mean stress, except along the line. The two cores are chemically unlike, and can carry opposite charges, which shifts each one's electrostatic potential. One dislocation takes the defect.", "method": "Plane-wave PAW DFT in our DFT code, at 0 K, with no vibrations or spin–orbit coupling. Every run has a cutoff of 330 eV (the middle of its fade, and below the program's default for many elements), with our DFT code's larger frozen core for Sb, and Gaussian smearing of 0.01 eV. r²SCAN relaxed the structures, at its own lattice. The values in HSE06 and a dielectric-dependent r²SCAN hybrid (9.7% exact exchange, which is 1/ε∞ in r²SCAN) are single points on those. Each supercell's energy follows our DFT code's search for lower electronic states, magnetic ones included. The reference is a perfect supercell of 576 atoms with the same length along the line. Forces are under 0.02 eV/Å, at the k-point (¼, ¼, ¼). Charged cells have Kumagai and Oba's correction, with r²SCAN's static permittivity (a mean of 11.6), and the two cells are aligned by the potential at the atoms farthest from the cores. A charge counts only where our own test finds its carriers bound to the defect, and not spread through the cell or along a core. A carrier that only a hybrid's own relaxation would trap is missed.", "search": "At the core the learned potential PET-MAD made 64 relaxations, from unlike sites and from random leaps. At each charge of the main search another learned potential relaxed 44 starts. DFT relaxed 29 structures: the lowest of those and some sites picked for their strain or bonding, and at other charges its own lowest and some with a bond opened. The perfect crystal was searched likewise, with 4 in DFT.", "known_errors": "This kind of calculation missed its small check against measurements. In Si, r²SCAN binds neutral O 44% and neutral B 90% more strongly than measured, and neutral Au 53% more weakly, though measurements average over sites. A weaker check of sites, mostly against images of nitride alloys, passed with 9 of 10: in eight cases in GaN, AlN and diamond (four from one experiment) r²SCAN puts the solute on the observed side of the core, as its size alone would, and in GaN it picks the dislocation that gathers more Al, but not the one that gathers more Mg. Binding energies in other hosts, and the charge levels, are unchecked. In 15 repeats, a cell with 1.8 times the atoms changed r²SCAN's binding by 0.025 eV (3%) on average, and by up to 0.08 eV (20%) for a charged dopant in GaAs. In 5, a longer line changed it by 0.016 eV (1%) on average. In 29 random cases, two searches from different seeds, one twice as wide and neither with exchanges of atoms, gave main values within 0.05 eV in 25. For a vacancy and an interstitial in SiC they differed by 0.6 and 0.7 eV (19 and 66%). In 6 cases the energy at some charge differed by over 0.1 eV, so the other charges and the levels are less sure. On 67 bindings in 14 semiconductors, r²SCAN in VASP differed by 0.024 eV (2%) on average, and at most by 0.18 eV (43%), for Cu in InP. That leaves out five in which VASP ended in another spin state, and those in which it gave no value. In 58 tests of r²SCAN, PBEsol and RPBE on small cells, these settings gave forces within 0.5% of those at 600 eV with the default cores.", "doubts": ["A charged defect's binding here includes the electrostatic potential of a charged line, which depends on the distance to the other core, and in a real crystal on its screening."], "charge": {"at_the_core": -1, "in_the_perfect_crystal": -1}, "binding_energy_eV": {"r²SCAN": 0.11, "HSE06": 0.11, "dielectric-dependent r²SCAN hybrid": 0.11}, "agreement": "All find attraction. They span 0.00 eV, or 0% of their mean size.", "by_charge": {"+3": {"r²SCAN at the core": "3 Sb + 1 Al at 2.72–3.15 Å, 0.0 μB, but not stable while the clean core is neutral, so the core itself may hold these carriers", "r²SCAN in the perfect crystal": "not calculated"}, "+2": {"r²SCAN at the core": "3 Sb + 1 Al at 2.74–3.14 Å, 1.0 μB, but not stable while the clean core is neutral, so the core itself may hold these carriers", "r²SCAN in the perfect crystal": "not calculated"}, "+1": {"r²SCAN at the core": "3 Sb + 1 Al at 2.74–3.18 Å, 0.0 μB", "r²SCAN in the perfect crystal": "leaves holes in a band"}, "0": {"r²SCAN at the core": "4 Sb at 2.80–2.82 Å, 1.0 μB", "r²SCAN in the perfect crystal": "leaves holes in a band"}, "−1": {"r²SCAN at the core": "4 Sb at 2.80–2.84 Å, 0.0 μB", "r²SCAN in the perfect crystal": "4 Sb at 2.76 Å, 0.0 μB", "binding_eV": {"r²SCAN": 0.11, "HSE06": 0.11}}}, "charge_levels": {"about": "Transitions between the charges that count, in eV above the perfect crystal's valence edge, so with no shallow, hydrogen-like ones. HSE06 has only the charges that r²SCAN makes stable, or nearly so, in or near its gap, at the core or in the crystal. The core's are given only within the window in which the clean core stays neutral, as judged by the clean array's bands and by opening a bond to trap two carriers.", "r²SCAN": {"crystal's_gap": 1.52, "in_the_perfect_crystal": "none found", "window": [0.31, 0.85], "at_the_core": {"+1/−1": 0.59}, "binding_eV_with_the_Fermi_level_at_the_window's_ends": [0.66, 0.11]}, "HSE06": {"crystal's_gap": 1.79, "in_the_perfect_crystal": "none found", "window": [0.37, 1.15], "at_the_core": {"+1/−1": 0.77}, "binding_eV_with_the_Fermi_level_at_the_window's_ends": [0.91, 0.11]}}, "by_place": {"about": "r²SCAN's binding at each unlike place that it relaxed, with the charge −1 there and in the perfect crystal. It leaves out 2 where the defect didn't hold that charge or the other dislocation changed, which may be lower.", "columns": ["x from the core's middle (Å)", "y", "the clean site's volume (% over the crystal's)", "nearest atoms", "binding (eV)"], "rows": [[-0.1, -3.4, 5.9, "4 Sb at 2.80–2.84 Å", 0.11], [3.9, -3.4, 2.4, "4 Sb at 2.78–2.84 Å", 0.05], [0.1, -3.3, 4.8, "4 Sb at 2.78–2.86 Å", 0.04], [10.1, -10.6, 0.0, "4 Sb at 2.75–2.76 Å", 0.0, "between the dislocations"], [2.4, 3.8, -5.2, "4 Sb at 2.73–2.75 Å", -0.52]]}, "structures_in_r²SCAN": {"about": "Of the main states. Atoms are given in Å from the guest, with z along the line, and at the core y normal to {111}. The crystal's nearest neighbours are 2.68 Å apart. A Löwdin charge depends on its basis, and suits only a comparison of the two places.", "clean_core": {"period_ang": 8.74, "in_8.74_ang_of_line": {"rings_of_3_4_5_or_7_atoms": {"5": 4, "7": 8}, "atoms_without_their_four_usual_neighbours": {"Al bonded to 1 Al and 3 Sb": 4}}, "shortest_and_longest_bonds_ang": {"Al–Sb": [2.62, 2.8], "Al–Al": [2.6, 2.6]}, "least_and_greatest_bond_angle_deg": [91, 136]}, "at_the_core": {"ang_from_the_core's_middle": 3.4, "side": "away from the extra half-plane (stretched)", "clean_site's_Voronoi_volume_percent_over_the_crystal's": 5.9, "clean_site's_neighbours": {"Sb": 4}, "electron's_potential_energy_at_the_clean_site_over_the_far_atoms'_eV": 0.01, "nearest_atoms": "4 Sb at 2.80–2.84 Å", "ang_off_its_site": 0.06, "host_atoms_that_moved_over_0.3_bonds": 0, "Lowdin_charge_e": 1.36, "moment_added_to_the_cell_muB": 0.0, "charge_correction_eV": 0.06, "atoms": ["Mg 0.00 0.00 0.00", "Sb -0.78 2.65 -0.40", "Sb -2.63 -0.95 0.11", "Sb 1.55 -0.87 -2.17", "Sb 1.58 -0.91 2.17", "Al 0.83 3.69 1.42", "Al 0.36 0.01 4.34", "Al -2.50 -3.60 0.10", "Al 1.45 -3.54 -2.14", "Al -3.88 -0.03 -2.08", "Al 0.37 0.02 -4.39", "Al 1.46 -3.57 2.23", "Al -3.85 -0.02 2.31", "Al 4.11 -0.03 -2.10", "Al 4.16 -0.07 2.27", "Al -0.67 3.72 -2.87", "Al -3.21 3.52 0.12"]}, "in_the_perfect_crystal": {"nearest_atoms": "4 Sb at 2.76 Å", "ang_off_its_site": 0.0, "host_atoms_that_moved_over_0.3_bonds": 0, "Lowdin_charge_e": 1.36, "moment_added_to_the_cell_muB": 0.0, "charge_correction_eV": 0.06, "atoms": ["Mg 0.00 0.00 0.00", "Sb 1.31 -0.92 2.25", "Sb 1.31 -0.92 -2.25", "Sb -2.60 -0.92 0.00", "Sb 0.00 2.76 0.00", "Al 0.03 -0.02 4.37", "Al 0.03 -0.02 -4.37", "Al -3.81 -0.02 2.17", "Al -2.55 -3.56 0.00", "Al -3.81 -0.02 -2.17", "Al 2.51 3.60 0.00", "Al -1.25 3.60 2.17", "Al -1.25 3.60 -2.17", "Al 3.79 -0.02 -2.21", "Al 3.79 -0.02 2.21", "Al 1.28 -3.56 -2.21", "Al 1.28 -3.56 2.21"]}}, "run_times": ["r²SCAN relaxation of the host alone in the dipole's cell, with a search for lower electronic states, in our DFT code (576 atoms): 659 s on 32 vCPUs (AMD EPYC).", "a search of a defect's sites and shapes, with the learned potential PET-MAD, 2 runs (576 atoms): 168 to 231 s each on 16 vCPUs (AMD EPYC).", "r²SCAN relaxation of the defect in the dipole's cell, with a search for lower electronic states, in our DFT code, 29 runs (576 atoms): 36 to 129 s each on one H100.", "relaxations with a learned potential, and not DFT, 8 runs (576 atoms): 4 to 9 s each on one shared H100.", "r²SCAN relaxation of the host after the guest has left, in the dipole's cell, with a search for lower electronic states, in our DFT code, 6 runs (576 atoms): 44 to 56 s each on one H100.", "HSE06 single point of the defect in the dipole's cell, with a search for lower electronic states, in our DFT code, 4 runs (576 atoms): 69 to 72 s each on one H100.", "HSE06 single point of the host alone in the dipole's cell, with a search for lower electronic states, in our DFT code (576 atoms): 63 s on one H100.", "r²SCAN relaxation of carriers that the clean core traps, in the dipole's cell, with a search for lower electronic states, in our DFT code, 2 runs (576 atoms): 35 to 84 s each on one H100.", "HSE06 single point of carriers that the clean core traps, in the dipole's cell, with a search for lower electronic states, in our DFT code (576 atoms): 69 s on one H100.", "dielectric-dependent r²SCAN hybrid single point of the defect in the dipole's cell, with a search for lower electronic states, in our DFT code (576 atoms): 93 s on one H100.", "dielectric-dependent r²SCAN hybrid single point of the host alone in the dipole's cell, with a search for lower electronic states, in our DFT code (576 atoms): 90 s on one H100.", "r²SCAN relaxation of the host alone in the perfect supercell, with a search for lower electronic states, in our DFT code (576 atoms): 31 s on one H100.", "r²SCAN relaxation of the defect in the perfect supercell, with a search for lower electronic states, in our DFT code, 4 runs (576 atoms): 35 to 68 s each on one H100.", "HSE06 single point of the defect in the perfect supercell, with a search for lower electronic states, in our DFT code (576 atoms): 70 s on one H100.", "HSE06 single point of the host alone in the perfect supercell, with a search for lower electronic states, in our DFT code (576 atoms): 67 s on one H100.", "dielectric-dependent r²SCAN hybrid single point of the defect in the perfect supercell, with a search for lower electronic states, in our DFT code (576 atoms): 92 s on one H100.", "dielectric-dependent r²SCAN hybrid single point of the host alone in the perfect supercell, with a search for lower electronic states, in our DFT code (576 atoms): 93 s on one H100."]}